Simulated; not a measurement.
{"formula": "BPO4", "space_group": "I-4", "property": "relaxed structure and ground state", "method": {"name": "PBE+D3", "program": "dft", "in_general": "The crystal is relaxed with density functional theory in a plane-wave PAW code, using PBE+D3, with spin. That is PBE, a GGA functional, with the D3(BJ) correction for dispersion forces. DFT starts from a learned potential's guess (PET-MAD or PET-OMat) where that lies near the starting structure, and from the starting structure too where the guess goes far. A few collinear magnetic orders are tried wherever a moment survives, and the relaxation keeps the starting symmetry unless such an order lowers it. All this is at 0 K, for perfectly ordered crystals, without zero-point energy, spin–orbit coupling or a Hubbard U."}, "values": {"volume_Å3_per_atom": 10.59, "density_g_per_cm3": 2.77, "formation_energy_eV_per_atom": -2.306, "band_gap_eV": 7.38, "least_direct_gap_eV": 7.63, "magnetic_order": "none"}, "structure": {"cell": {"a": 4.357, "c": 6.691}, "sites": [["B", "2a", 0, 0, 0], ["P", "2c", 0, 0.5, 0.25], ["O", "8g", 0.1425, 0.2406, 0.123]], "relaxed_in": "PBE+D3", "starting_structure": "a measured one from the Crystallography Open Database", "before_relaxation": {"space_group": "I-4", "cell": {"a": 4.332, "c": 6.64}, "sites": [["B", "2a", 0, 0, 0], ["P", "2c", 0, 0.5, 0.25], ["O", "8g", 0.138, 0.24, 0.119]]}}, "measured": ["Measured at an unlisted temperature: a = 4.332 Å and c = 6.640 Å (Zeitschrift für Physikalische Chemie, Abteilung B: Chemie der Elementarprozesse, Aufbau der Materie 24, 215, 1934; COD 1010299). Cells that old were often given in kX units, and so may be 0.2% too short. The relaxed volume is 1.9% larger. In the measured cell, the relaxed fractional coordinates put every atom within 0.04 Å of its measured place."], "notes_on_the_results": {"notes": ["Relaxed BPO₄: space group I-4, 6 atoms in the primitive cell, 10.59 Å³ per atom, 2.77 g/cm³", "Neighbours: B has 4 O at 1.47 Å. P has 4 O at 1.54 Å. O has 1 B at 1.47 Å and 1 P at 1.54 Å (B–O–P 131°).", "Formation energy: −2.306 eV per atom, from α-rhombohedral B (space group R-3m), black P (space group Cmce; measured enthalpies usually start from red P or else from white P, which lies higher) and O₂ molecules.", "Magnetism: no moments survive from a start with parallel spins.", "Band gap (PBE+D3): 7.38 eV, indirect, from the zone-boundary point k = (0, 0, 1) to Γ. The least direct gap is 7.63 eV, at Γ. Here k is in the reciprocal axes of the conventional cell."]}, "run_times": {"this_calculation": ["PBE+D3 single point, 2 runs (6 atoms): 3 s (576 k-points) and 5 s (144 k-points, spin-polarised) on 4 vCPUs (AMD EPYC).", "PBE+D3 relaxation (6 atoms, 144 k-points, 7 steps): 9 s on 4 vCPUs (AMD EPYC).", "PBE+D3 single point with band energies, 2 runs (6 atoms, 144 k-points): 1 s (bands at 13 k-points) and 3 s (bands at 126 k-points) on 4 vCPUs (AMD EPYC).", "s-dftd3, D3 dispersion energies at several volumes (6 atoms): 1 s on 4 vCPUs (AMD EPYC).", "Together these used 88 vCPU-seconds."]}}